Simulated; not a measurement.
{"material": "amorphous SiO₂/largely crystalline HfO₂ with an oxide layer of 50% In and 50% Nb", "family": "dipole layers between amorphous silica and largely crystalline hafnia", "design": {"dopant": "Nb", "codopant": "In", "share": 50}, "added_cations_1e14_per_cm2": {"In": 3.63, "Nb": 3.63}, "method": "Learned potentials made this structure. NEP89 quenched the two films, and PET-MAD relaxed them, and then, with every mass set to 25 u, melted the middle of the stack at 5000 K, held it at 3200 K for 4.5 ps, cooled it to 1400 K in 9 ps and then to 100 K, and relaxed it. r²SCAN at 500 eV (PAW, Γ point, dipole correction) then relaxed it for up to 12 steps, towards 0.12 eV/Å. Atoms tagged 0 stayed where the potentials put them, and those tagged 2 moved as one body. The undoped stacks' and crystalline oxides' values were calculated beforehand in the DFT code, with the same PAW files. A threshold shift is the vacuum step of a blank, which is the same stack with a layer of HfO₂, less this stack's.", "check_against_measurements": "This method missed its check: for six elements, differences between mean shifts were 0.32 V off, where 0.25 was allowed and predicting no change gives 0.44. That supports a large change's direction, and not its size. The other quantities are unchecked. No measured shift was compared for In. No measured shift was compared for Nb.", "limits": "There is no silicon channel, gate metal or fixed charge, and the layer was put at the interface by hand. The potentials have no explicit long-range electrostatics. PET-MAD's energies favour large dipoles more than r²SCAN's do, so it probably exaggerates differences between layers. The slab's free faces can set its gap. The melt's height is fixed by an assumed volume for each oxide, which the added thickness mostly repeats.", "note": "This is one small glass. Its step scatters from glass to glass by 0.6 to 1.2 V, depending on the layer, so only the mean of many is a prediction. A state's shares are as the DFT code divides it among the atoms, and another division would give other shares.", "zero_of_the_shifts": "The blank only adds HfO₂ to HfO₂, which should shift nothing, yet its vacuum step lies 0.26 ± 0.05 V from that of the stack with no layer, for an unknown cause. So the zero of these shifts is unsure by about that much, and those from the blank were mostly more negative than the measured ones. This layer's mean shift is negative from the blank and positive from the stack with no layer, so the calculation doesn't show which way it moves a threshold.", "threshold_shift_of_all_cells_V": {"mean": -0.036, "standard_error": 0.068, "cells": 126, "mean_from_the_stack_with_no_layer": 0.229}, "r2SCAN": {"vacuum_step_hafnia_less_silica_eV": -0.1, "slab_gap_eV": 2.394, "highest_filled_state_shares": {"O": 0.94, "Si": 0.0, "Hf": 0.06, "In": 0.0, "Nb": 0.0}, "lowest_empty_state_shares": {"O": 0.47, "Si": 0.02, "Hf": 0.02, "In": 0.38, "Nb": 0.1}, "threshold_shift_V": -1.19, "largest_force_left_eV_per_angstrom": 0.071, "dopants": {"In": {"effective_coordination_number": 4.65, "oxygen_bond_angstrom": 2.126, "share_of_its_oxygens_on_Si": 0.17, "share_of_its_oxygens_on_Hf": 0.72}, "Nb": {"effective_coordination_number": 5.12, "oxygen_bond_angstrom": 1.946, "share_of_its_oxygens_on_Si": 0.0, "share_of_its_oxygens_on_Hf": 0.86}}, "Si_O_Si_bridges": 47, "oxygens_on_one_Si": 2, "O_O_bonds": 0}, "structure_from_the_learned_potentials": {"cell_angstrom": [10.5, 10.5, 30.0], "elements": "O Si O Si O O O Si Si Si Si O O O O O O O Si O O O O O O O O Si Si O O O Si Si Si Si O O O O O Si O Si Si O O Si O O O Si Si Si O O Si O O O O O O O O O O Si Si O O Si O O O Hf Hf O O O O Hf Hf O O Hf O O O Hf Hf O Hf O O O O O O Hf Hf Hf O Hf Hf O O O O O O O O O Hf Hf Hf O O O O Hf Hf O O O Hf O O Hf O Hf Hf O Hf O O O O Hf O O O O O In Nb O Nb In Nb O In O O O O O O O O Nb In O O O O O", "tags": "000111001000100001110011001000101100001100001110000111111100111110111110122111221122221221111121112222111211111111122221222222111121212122122222111111111111111111111111", "positions_angstrom": [[5.39, 8.342, 6.035], [2.246, 3.444, 6.119], [2.34, 6.485, 8.103], [2.367, 8.954, 11.728], [9.095, 5.18, 10.91], [6.176, 9.295, 12.85], [1.194, 2.421, 5.401], [0.856, 8.887, 6.617], [7.817, 4.402, 10.27], [4.861, 2.137, 6.733], [2.404, 6.354, 6.474], [0.125, 1.775, 7.726], [9.705, 9.532, 10.472], [1.341, 10.381, 6.18], [5.27, 7.155, 8.35], [6.27, 3.005, 6.745], [5.158, 4.375, 8.594], [3.306, 3.744, 10.12], [1.682, 1.324, 11.438], [1.542, 4.064, 17.37], [3.773, 2.955, 5.826], [7.704, 4.504, 8.629], [4.289, 5.203, 15.659], [3.99, 4.63, 12.436], [3.962, 6.274, 6.105], [1.108, 8.76, 8.215], [2.393, 8.066, 10.368], [6.443, 4.4, 7.598], [5.823, 9.786, 6.648], [7.312, 9.922, 6.06], [7.333, 0.312, 10.352], [1.628, 7.661, 5.879], [5.639, 5.196, 12.33], [6.912, 1.687, 11.082], [0.986, 2.712, 8.706], [5.941, 8.342, 9.206], [6.418, 5.698, 6.606], [5.719, 9.681, 8.277], [2.658, 0.038, 11.455], [0.869, 8.877, 12.392], [4.353, 1.982, 8.284], [0.433, 1.247, 6.223], [5.031, 0.62, 6.175], [8.786, 10.09, 6.612], [10.131, 9.878, 11.998], [5.177, 8.406, 10.613], [3.586, 8.446, 12.661], [1.553, 7.498, 9.116], [9.752, 8.802, 6.349], [9.444, 0.815, 5.76], [1.853, 4.984, 5.784], [2.707, 4.015, 11.574], [0.129, 5.163, 10.371], [5.145, 8.251, 12.223], [0.253, 0.893, 12.071], [2.34, 2.588, 12.277], [7.319, 10.345, 13.36], [5.479, 2.324, 10.586], [0.121, 3.906, 9.353], [8.699, 10.322, 8.228], [7.542, 8.309, 9.51], [6.445, 5.016, 10.942], [6.241, 4.206, 13.454], [0.334, 6.609, 9.703], [1.52, 1.78, 9.905], [2.088, 3.343, 7.718], [1.363, 4.921, 11.457], [8.332, 9.737, 9.654], [4.603, 3.089, 9.421], [7.977, 2.854, 10.731], [6.943, 1.298, 12.669], [5.295, 6.881, 6.748], [8.684, 7.697, 20.848], [7.714, 0.575, 24.595], [7.386, 9.325, 22.781], [4.607, 5.805, 20.431], [4.756, 2.207, 20.4], [5.174, 0.372, 16.917], [10.155, 0.58, 24.544], [4.858, 9.331, 22.585], [3.028, 5.69, 18.991], [7.605, 4.171, 15.273], [1.024, 4.074, 23.07], [2.463, 4.073, 24.597], [4.905, 7.579, 24.543], [8.86, 5.825, 24.17], [9.915, 8.878, 15.723], [7.714, 4.074, 24.599], [2.137, 2.324, 22.782], [1.928, 0.581, 19.214], [5.853, 6.312, 16.698], [0.863, 2.403, 19.16], [9.704, 2.346, 20.48], [8.863, 2.862, 18.577], [2.464, 0.574, 24.596], [8.738, 0.693, 20.687], [5.563, 6.75, 12.666], [3.422, 0.587, 20.594], [7.386, 2.326, 22.783], [3.609, 5.824, 24.171], [3.61, 9.323, 24.17], [6.274, 4.076, 23.072], [8.356, 9.263, 18.958], [9.69, 5.886, 20.592], [9.71, 9.477, 20.49], [2.136, 9.325, 22.782], [5.958, 4.078, 20.857], [4.024, 7.131, 17.299], [3.42, 2.374, 15.702], [0.609, 9.276, 18.87], [8.266, 5.976, 19.193], [8.643, 4.065, 20.791], [7.425, 10.314, 14.935], [0.709, 4.082, 20.987], [7.304, 4.16, 19.122], [1.023, 0.575, 23.071], [8.86, 2.325, 24.172], [10.155, 4.08, 24.541], [10.109, 2.332, 22.586], [7.442, 7.458, 17.379], [7.715, 7.574, 24.596], [1.024, 7.575, 23.068], [8.86, 9.324, 24.171], [2.464, 7.573, 24.594], [10.108, 9.334, 22.585], [10.108, 5.834, 22.585], [4.644, 9.37, 20.428], [0.728, 7.632, 20.939], [5.885, 0.565, 20.899], [1.909, 7.542, 19.321], [2.136, 5.823, 22.782], [4.31, 9.035, 16.903], [6.274, 7.575, 23.07], [0.772, 0.499, 20.881], [6.273, 0.574, 23.07], [6.024, 7.564, 20.907], [7.387, 5.824, 22.784], [10.155, 7.58, 24.541], [3.498, 7.594, 20.603], [3.609, 2.324, 24.172], [4.859, 2.33, 22.588], [4.904, 4.079, 24.543], [4.905, 0.576, 24.542], [4.858, 5.833, 22.587], [6.053, 2.806, 15.702], [2.583, 5.737, 16.75], [4.765, 2.09, 17.048], [5.649, 8.173, 15.706], [7.324, 7.795, 19.272], [4.454, 3.543, 14.435], [0.864, 9.25, 16.736], [0.828, 0.681, 17.193], [10.392, 2.637, 17.088], [9.35, 3.382, 15.505], [0.646, 5.755, 19.212], [5.64, 8.87, 18.751], [7.385, 6.17, 15.078], [8.782, 9.775, 12.847], [1.34, 7.395, 17.266], [5.827, 2.705, 18.65], [5.783, 5.848, 18.826], [1.832, 4.15, 19.417], [7.814, 8.383, 15.571], [7.112, 4.627, 17.1], [3.392, 3.899, 20.554], [3.404, 2.051, 18.533], [2.532, 9.367, 15.891], [3.091, 9.381, 18.707]]}, "structure_after_r2SCAN": {"cell_angstrom": [10.5, 10.5, 30.0], "elements": "O Si O Si O O O Si Si Si Si O O O O O O O Si O O O O O O O O Si Si O O O Si Si Si Si O O O O O Si O Si Si O O Si O O O Si Si Si O O Si O O O O O O O O O O Si Si O O Si O O O Hf Hf O O O O Hf Hf O O Hf O O O Hf Hf O Hf O O O O O O Hf Hf Hf O Hf Hf O O O O O O O O O Hf Hf Hf O O O O Hf Hf O O O Hf O O Hf O Hf Hf O Hf O O O O Hf O O O O O In Nb O Nb In Nb O In O O O O O O O O Nb In O O O O O", "tags": "000111001000100001110011001000101100001100001110000111111100111110111110122111221122221221111121112222111211111111122221222222111121212122122222111111111111111111111111", "positions_angstrom": [[5.39, 8.342, 6.035], [2.246, 3.444, 6.119], [2.34, 6.485, 8.103], [2.335, 8.975, 11.734], [9.082, 5.173, 10.902], [6.171, 9.302, 12.848], [1.194, 2.421, 5.401], [0.856, 8.887, 6.617], [7.802, 4.377, 10.288], [4.861, 2.137, 6.733], [2.404, 6.354, 6.474], [0.125, 1.775, 7.726], [9.662, 9.523, 10.516], [1.341, 10.381, 6.18], [5.27, 7.155, 8.35], [6.27, 3.005, 6.745], [5.158, 4.375, 8.594], [3.314, 3.754, 10.142], [1.657, 1.339, 11.431], [1.156, 4.515, 17.786], [3.773, 2.955, 5.826], [7.704, 4.504, 8.629], [3.888, 5.674, 15.936], [3.934, 4.672, 12.48], [3.962, 6.274, 6.105], [1.108, 8.76, 8.215], [2.364, 8.067, 10.381], [6.443, 4.4, 7.598], [5.823, 9.786, 6.648], [7.312, 9.922, 6.06], [7.302, 0.291, 10.325], [1.628, 7.661, 5.879], [5.587, 5.202, 12.425], [6.903, 1.675, 11.048], [0.986, 2.712, 8.706], [5.941, 8.342, 9.206], [6.418, 5.698, 6.606], [5.719, 9.681, 8.277], [2.626, 0.049, 11.436], [0.841, 8.901, 12.409], [4.353, 1.982, 8.284], [0.433, 1.247, 6.223], [5.031, 0.62, 6.175], [8.786, 10.09, 6.612], [10.093, 9.904, 12.039], [5.164, 8.448, 10.598], [3.567, 8.481, 12.653], [1.553, 7.498, 9.116], [9.752, 8.802, 6.349], [9.444, 0.815, 5.76], [1.853, 4.984, 5.784], [2.695, 4.029, 11.594], [0.118, 5.166, 10.366], [5.125, 8.285, 12.211], [0.223, 0.915, 12.049], [2.291, 2.601, 12.264], [7.266, 10.398, 13.373], [5.478, 2.316, 10.559], [0.121, 3.906, 9.353], [8.699, 10.322, 8.228], [7.542, 8.293, 9.488], [6.447, 4.905, 11.071], [6.094, 4.416, 13.733], [0.322, 6.605, 9.676], [1.53, 1.777, 9.888], [2.088, 3.343, 7.718], [1.35, 4.939, 11.447], [8.321, 9.728, 9.654], [4.594, 3.092, 9.426], [7.993, 2.812, 10.667], [6.91, 1.321, 12.623], [5.295, 6.881, 6.748], [8.165, 8.159, 21.263], [7.195, 1.025, 25.003], [6.866, 9.775, 23.19], [4.148, 6.26, 20.821], [4.29, 2.628, 20.787], [4.896, 0.752, 17.177], [9.635, 1.03, 24.952], [4.338, 9.781, 22.994], [2.551, 6.186, 19.405], [7.281, 4.585, 15.687], [0.504, 4.524, 23.479], [1.944, 4.523, 25.005], [4.385, 8.029, 24.952], [8.34, 6.275, 24.579], [9.541, 9.257, 16.112], [7.194, 4.524, 25.007], [1.617, 2.774, 23.191], [1.472, 1.002, 19.621], [5.452, 6.734, 17.071], [0.471, 2.856, 19.562], [9.251, 2.786, 20.882], [8.465, 3.329, 18.972], [1.945, 1.024, 25.005], [8.246, 1.153, 21.073], [5.53, 6.78, 12.606], [2.919, 1.028, 21.044], [6.867, 2.776, 23.192], [3.089, 6.274, 24.58], [3.09, 9.773, 24.579], [5.754, 4.526, 23.48], [7.901, 9.701, 19.341], [9.19, 6.344, 21.009], [9.218, 9.936, 20.895], [1.617, 9.775, 23.19], [5.451, 4.527, 21.25], [3.632, 7.544, 17.653], [3.13, 2.83, 16.061], [0.158, 9.72, 19.276], [7.78, 6.426, 19.609], [8.15, 4.498, 21.192], [7.241, 10.5, 14.939], [0.206, 4.545, 21.388], [6.853, 4.597, 19.518], [0.503, 1.025, 23.479], [8.34, 2.775, 24.58], [9.635, 4.53, 24.949], [9.589, 2.782, 22.995], [7.019, 7.882, 17.772], [7.195, 8.024, 25.004], [0.504, 8.025, 23.477], [8.34, 9.774, 24.579], [1.944, 8.023, 25.003], [9.588, 9.784, 22.993], [9.588, 6.284, 22.994], [4.143, 9.812, 20.841], [0.21, 8.077, 21.347], [5.395, 0.999, 21.288], [1.424, 8.003, 19.748], [1.617, 6.273, 23.19], [3.926, 9.466, 17.322], [5.754, 8.025, 23.479], [0.267, 0.961, 21.274], [5.754, 1.024, 23.478], [5.526, 7.986, 21.296], [6.867, 6.274, 23.193], [9.636, 8.03, 24.95], [3.001, 8.044, 21.033], [3.09, 2.774, 24.581], [4.339, 2.78, 22.996], [4.384, 4.529, 24.952], [4.385, 1.026, 24.951], [4.338, 6.283, 22.995], [5.744, 3.231, 16.094], [2.184, 6.185, 17.115], [4.408, 2.445, 17.43], [5.267, 8.614, 16.099], [6.859, 8.24, 19.673], [4.231, 3.993, 14.811], [0.462, 9.682, 17.138], [0.4, 1.109, 17.598], [10.01, 3.059, 17.504], [9.042, 3.851, 15.907], [0.138, 6.232, 19.602], [5.173, 9.313, 19.159], [6.987, 6.571, 15.427], [8.763, 9.852, 12.919], [0.937, 7.832, 17.678], [5.409, 3.13, 19.04], [5.311, 6.263, 19.2], [1.325, 4.66, 19.816], [7.439, 8.714, 15.916], [6.72, 5.073, 17.493], [2.899, 4.299, 20.862], [3.071, 2.266, 18.866], [2.144, 9.803, 16.317], [2.646, 9.803, 19.124]]}, "run_times": ["melt and quench of 2 cells with the learned potential PET-MAD, 64 runs (168 atoms): 4,223 to 6,777 s each on 4 vCPUs (AMD EPYC).", "r²SCAN relaxation, 127 runs (168 atoms): 143 to 1,041 s each on 16 vCPUs (AMD EPYC, Intel Xeon).", "HSE06 single point, 4 runs (168 atoms): 606 to 761 s each on 16 vCPUs (AMD EPYC, Intel Xeon)."]}